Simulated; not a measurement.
{"formula": "Mn2Ni3Ge", "space_group": "R-3m", "property": "plasma frequency and Fermi velocity", "method": {"name": "r²SCAN", "program": "The DFT code and BoltzTraP2 26.3.1", "known_error": "In our tests on 28 metals, its plasma frequencies missed the measured ones by 13% in the median and were mostly too high, most of all in the magnets Fe and FeSn, at 1.7 and 2.6 times the measured."}, "notes": ["BoltzTraP2 interpolated the bands from 781 irreducible k-points. The sums over the Fermi surface are at 300 K, without spin–orbit coupling. The plasma frequency is Drude's, unscreened. All electrons are taken to have one mean free path λ, which isn't calculated. Correlations that make electrons heavier are left out.", "These are the figures of the magnetic order that is given, and can change much with that order.", "The remaining notes are on the crystal's structure and ground state.", "r²SCAN can give a metal moments that are too large, or that the real one lacks, and can choose the wrong order.", "r²SCAN's large moments on Mn made several metals' volumes over 5% too large in our tests."], "values": {"plasma_frequency_eV": 2.82, "rms_fermi_velocity_1e5_m_per_s": 2.45, "resistivity_times_mean_free_path_1e-16_ohm_m2": 17.6, "lowest_plasma_frequency_eV": 2.48, "highest_plasma_frequency_eV": 3.41, "resistivity_times_mean_free_path_along_best_axis_1e-16_ohm_m2": 13.1, "resistivity_times_mean_free_path_along_worst_axis_1e-16_ohm_m2": 21.3}, "structure": {"cell": {"a": 4.825, "c": 11.181}, "sites": [["Mn", "6c", 0, 0, 0.3776], ["Ni", "9d", 0.5, 0, 0.5], ["Ge", "3a", 0, 0, 0]], "relaxed_in": "r²SCAN", "starting_structure": "a calculated one from the Alexandria database"}, "ground_state": {"method": "r²SCAN", "program": "dft", "energy_above_hull_meV_per_atom": 9, "magnetic_order": "antiferromagnetic"}, "notes_on_the_results": {"notes": ["The plasma frequency is 2.48 eV in the ab plane and 3.41 along c, with a root mean square of 2.82. On their own k-mesh, these sums have 0.64 states per eV and atom at the Fermi level.", "The resistivity times λ is 21.3 × 10⁻¹⁶ Ω m² in the ab plane and 13.1 along c, with a harmonic mean of 17.6.", "The remaining notes are on the crystal's structure and ground state.", "The crystal lies 9 meV per atom above another structure of this formula, one from our own calculations in space group P6_3/mmc."]}, "run_times": {"this_property": ["r²SCAN single point with band energies, 5 runs (6 atoms, 11×11×11 k-mesh, spin-polarised): from 17 s (bands at 116 k-points) to 39 s (bands at 781 k-points) on 16 vCPUs (AMD EPYC), summing to 2.0 min.", "BoltzTraP2, band interpolation and Boltzmann transport, 3 runs (6 atoms, 8 bands): from 5 s (116 irreducible k-points) to 9 s (781 irreducible k-points) on 4 vCPUs (AMD EPYC), summing to 20 s.", "Together these used 34 vCPU-minutes."]}}